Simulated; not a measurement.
{"material": "amorphous Al₈₂Hf₁₈ oxide", "family": "amorphous high-κ oxides", "design": {"base": "Al", "second": "Hf", "second_percent": 18, "third": null, "third_percent": 0, "fourth": null, "fourth_percent": 0, "nitrogen": 0}, "nominal_atomic_percent": {"Al": 31.66, "Hf": 6.95, "O": 61.39}, "method": "One cell of this glass, which learned potentials quenched from the melt and DFT then relaxed. One cell's values scatter about the glass's. Springs kept the hot anions from pairing. So fast a quench leaves more disorder than a real glass has, and the composition may really crystallise or unmix. VASP then calculated the cells in r²SCAN+rVV10 at one k-point, without spin. A cell counts as relaxed if no force is over 0.15 eV/Å. A learned potential proposes how the ions follow a strain or a field, and directions in which it slides are pinned. That can leave one cell's modulus a fifth too high. The moduli are Voigt's averages, an upper bound. Neighbours are counted within 1.32 times the cation's usual distance to its three nearest anions, and their means are over the cations. The mean bond length averages each kind of bond's median. The formation energy is from the elements' crystals and molecules, whose runs had their own cutoff and k-meshes, with no correction. The electrons' responses are plain r²SCAN's. The spectrum is of independent electrons on a finer mesh, with the empty bands raised by HSE06's shift. Tauc's line is fitted where α is 30,000 to 200,000 per cm, and no gap is given where it ends well below the cells' lowest transitions. The index is at 633 nm, from ε∞ in a finite field, with that spectrum's dispersion.", "check_against_measurements": {"summary": "Against measurements on dense films and bulk glasses of oxides and oxynitrides, this method's mean error, and its root-mean-square error in a change, were: density 1% low and 5% (45 cases); Young's modulus 18% low and 21% (29 cases); index 1% high and 3% (34 cases); dielectric constant κ 3% low and 37% (76 cases); Tauc gap 13% low and 23% (31 cases, and 1 with no value). Over amorphous materials of all sorts, they were 1% high and 2% for 50 bond lengths, and 1% high and 13% for 53 coordination numbers. No formation energy or thermal conductivity was compared.", "properties": {"density": {"bar": "met", "least_change_taken_as_resolved": "12%"}, "Young's modulus": {"bar": "missed, with an error in a change of 21% (23% among films), against a bar of 11% and 64% for predicting no change", "least_change_taken_as_resolved": "26%"}, "refractive index": {"bar": "missed, with an error in a change of 4.1% among films, against a bar of 3.5% and 19% for predicting no change", "least_change_taken_as_resolved": "7%"}, "dielectric constant κ": {"bar": "missed, with an error in a change of 37% (45% among films), against a bar of 15% and 90% for predicting no change", "least_change_taken_as_resolved": "57%"}, "Tauc gap": {"bar": "missed, with an error in a change of 23%, against a bar of 9% and 39% for predicting no change", "least_change_taken_as_resolved": "26%"}, "mean bond length": {"bar": "missed, with an error in a change of 2.7% among films, against a bar of 2% and 22% for predicting no change", "least_change_taken_as_resolved": "4%"}, "mean coordination number": {"bar": "missed, with an error in a change of 13% (15% among films), against a bar of 10% and 69% for predicting no change", "least_change_taken_as_resolved": "17%"}}}, "atoms_in_the_cell": {"Al": 32, "Hf": 7, "O": 62}, "density_g_per_cm3": 4.618, "youngs_modulus_gpa": 176.245, "mean_coordination": 5.026, "mean_bond_length_angstrom": 1.891, "formation_energy_ev_per_atom": -3.317, "static_dielectric_constant": 10.529, "refractive_index": 1.763, "tauc_gap_ev": 5.765, "bulk_modulus_gpa": 147.288, "shear_modulus_gpa": 67.757, "electronic_dielectric_constant": 3.054, "hse06_gap_between_levels_at_gamma_ev": 5.658, "failures": [], "structure_from_the_learned_potential": {"cubic_cell_side_angstrom": 10.386, "positions_angstrom": {"Al": [[4.115, 0.211, 1.4], [3.22, 5.391, 0.174], [7.889, 3.101, 1.442], [6.61, 7.958, 9.788], [6.803, 0.99, 9.985], [4.775, 1.492, 8.448], [3.131, 9.053, 6.829], [0.984, 2.297, 6.076], [1.184, 9.922, 1.228], [6.623, 1.642, 3.886], [8.885, 4.24, 6.456], [9.294, 2.568, 9.072], [3.996, 1.134, 5.757], [0.842, 8.323, 4.629], [8.948, 9.646, 8.704], [5.931, 3.464, 6.044], [3.419, 3.917, 7.724], [7.69, 6.339, 1.757], [2.739, 7.879, 2.243], [6.345, 6.017, 7.489], [3.156, 6.502, 4.939], [6.268, 4.484, 3.199], [0.874, 4.785, 8.481], [7.67, 1.223, 7.047], [10.211, 7.293, 1.662], [0.008, 9.996, 6.488], [6.62, 4.39, 9.917], [1.107, 8.07, 9.168], [9.007, 6.299, 9.188], [4.942, 8.951, 4.125], [2.071, 1.191, 8.682], [3.816, 6.745, 8.053]], "Hf": [[3.425, 3.092, 3.629], [7.185, 9.264, 2.182], [9.689, 1.73, 3.576], [4.474, 2.891, 0.56], [0.633, 4.985, 4.214], [1.125, 2.553, 1.138], [8.111, 7.267, 4.856]], "O": [[5.197, 9.87, 2.569], [7.126, 4.523, 6.681], [0.446, 8.538, 0.418], [7.044, 7.172, 6.417], [8.657, 10.204, 7.035], [1.645, 9.301, 5.885], [5.835, 2.815, 9.335], [8.713, 7.94, 2.51], [3.277, 1.714, 1.902], [9.59, 2.844, 1.774], [4.859, 1.608, 4.195], [0.209, 9.223, 8.209], [0.817, 1.251, 7.495], [2.712, 8.173, 8.44], [4.613, 2.546, 6.866], [3.724, 7.337, 6.355], [0.461, 6.47, 9.117], [7.236, 5.778, 9.049], [2.568, 2.019, 5.256], [1.412, 6.733, 5.028], [8.276, 8.052, 9.064], [2.72, 6.745, 1.01], [8.748, 2.581, 7.4], [2.879, 9.413, 1.408], [5.365, 7.388, 8.643], [1.31, 3.146, 3.166], [2.792, 4.892, 4.349], [9.549, 4.949, 7.94], [6.84, 9.662, 0.157], [10.076, 3.308, 5.215], [6.626, 8.558, 4.054], [3.771, 7.651, 3.676], [0.494, 3.282, 9.596], [6.911, 1.933, 5.635], [4.696, 5.164, 7.376], [8.151, 3.423, 10.058], [4.674, 0.806, 10.221], [0.055, 0.868, 5.161], [4.857, 4.849, 10.279], [4.302, 9.781, 5.536], [9.056, 6.325, 0.605], [7.197, 5.969, 3.451], [0.468, 0.721, 2.281], [2.707, 5.359, 8.815], [6.5, 7.474, 1.123], [3.428, 0.376, 7.65], [8.684, 0.868, 9.551], [7.96, 0.554, 3.296], [6.599, 1.844, 1.202], [9.294, 5.617, 5.253], [1.1, 8.36, 2.85], [1.497, 0.804, 10.313], [7.483, 3.096, 3.312], [7.01, 4.687, 1.365], [3.262, 2.561, 8.965], [9.635, 8.599, 5.239], [4.843, 3.777, 2.326], [1.707, 3.862, 7.059], [0.228, 5.838, 2.585], [5.249, 4.196, 4.65], [6.372, 0.715, 8.165], [2.601, 3.901, 0.829]]}}, "structure_relaxed_by_dft": {"cubic_cell_side_angstrom": 10.374, "positions_angstrom": {"Al": [[4.111, 0.198, 1.389], [3.212, 5.373, 0.181], [7.878, 3.103, 1.441], [6.601, 7.958, 9.773], [6.796, 1.002, 9.968], [4.767, 1.48, 8.436], [3.137, 9.041, 6.825], [0.981, 2.295, 6.067], [1.181, 9.914, 1.231], [6.615, 1.636, 3.868], [8.872, 4.236, 6.449], [9.283, 2.565, 9.057], [3.993, 1.128, 5.745], [0.849, 8.321, 4.628], [8.944, 9.635, 8.699], [5.918, 3.458, 6.037], [3.415, 3.909, 7.715], [7.681, 6.329, 1.756], [2.73, 7.865, 2.239], [6.339, 6.012, 7.48], [3.162, 6.485, 4.931], [6.25, 4.485, 3.192], [0.872, 4.786, 8.472], [7.659, 1.216, 7.026], [10.196, 7.289, 1.657], [0.018, 9.989, 6.488], [6.612, 4.383, 9.899], [1.111, 8.064, 9.162], [8.999, 6.29, 9.177], [4.939, 8.94, 4.117], [2.063, 1.191, 8.673], [3.811, 6.735, 8.05]], "Hf": [[3.416, 3.081, 3.622], [7.179, 9.255, 2.175], [9.68, 1.742, 3.578], [4.47, 2.876, 0.562], [0.636, 4.983, 4.216], [1.113, 2.549, 1.137], [8.105, 7.264, 4.854]], "O": [[5.195, 9.858, 2.565], [7.115, 4.517, 6.671], [0.437, 8.532, 0.418], [7.03, 7.172, 6.412], [8.655, 10.193, 7.033], [1.652, 9.297, 5.88], [5.835, 2.8, 9.322], [8.703, 7.93, 2.513], [3.279, 1.701, 1.898], [9.573, 2.849, 1.776], [4.853, 1.599, 4.185], [0.217, 9.215, 8.201], [0.809, 1.256, 7.489], [2.714, 8.161, 8.434], [4.607, 2.534, 6.854], [3.717, 7.323, 6.351], [0.467, 6.465, 9.106], [7.23, 5.77, 9.034], [2.563, 2.012, 5.251], [1.415, 6.728, 5.03], [8.269, 8.042, 9.052], [2.707, 6.739, 0.996], [8.73, 2.578, 7.389], [2.873, 9.395, 1.398], [5.358, 7.378, 8.635], [1.296, 3.13, 3.177], [2.787, 4.887, 4.323], [9.535, 4.945, 7.934], [6.834, 9.661, 0.154], [10.058, 3.308, 5.217], [6.622, 8.547, 4.047], [3.768, 7.642, 3.666], [0.493, 3.28, 9.582], [6.907, 1.932, 5.616], [4.693, 5.15, 7.371], [8.14, 3.413, 10.045], [4.671, 0.796, 10.202], [0.051, 0.866, 5.156], [4.846, 4.826, 10.261], [4.306, 9.765, 5.534], [9.047, 6.311, 0.605], [7.189, 5.964, 3.449], [0.468, 0.728, 2.275], [2.706, 5.347, 8.807], [6.495, 7.466, 1.117], [3.416, 0.372, 7.645], [8.684, 0.87, 9.546], [7.952, 0.553, 3.278], [6.582, 1.85, 1.204], [9.28, 5.613, 5.254], [1.099, 8.362, 2.85], [1.498, 0.803, 10.301], [7.471, 3.1, 3.307], [6.993, 4.684, 1.361], [3.258, 2.555, 8.953], [9.631, 8.584, 5.24], [4.831, 3.781, 2.325], [1.704, 3.86, 7.046], [0.233, 5.847, 2.589], [5.235, 4.193, 4.646], [6.366, 0.713, 8.148], [2.596, 3.891, 0.849]]}}, "run_times": ["melt and quench on the learned potential PET-MAD-S 1.6 (with VASP's single points, to correct its pressure), 6 runs (101 atoms): 6,317 to 6,946 s each on 4 vCPUs (AMD EPYC).", "r²SCAN+rVV10 relaxation in VASP, 6 runs (101 atoms): 208 to 394 s each on 16 vCPUs (AMD EPYC, Intel Xeon).", "r²SCAN response to a field in VASP, 4 runs (101 atoms): 672 to 1,228 s each on 16 vCPUs (AMD EPYC).", "r²SCAN+rVV10 force constants in VASP, 4 runs (101 atoms): 427 to 691 s each on 16 vCPUs (AMD EPYC, Intel Xeon).", "r²SCAN+rVV10 elastic constants in VASP, 6 runs (101 atoms): 571 to 875 s each on 16 vCPUs (AMD EPYC, Intel Xeon).", "HSE06 levels in VASP, 4 runs (101 atoms): 159 to 255 s each on 16 vCPUs (AMD EPYC).", "r²SCAN optical spectrum in VASP, 4 runs (101 atoms): 338 to 576 s each on 16 vCPUs (AMD EPYC)."]}